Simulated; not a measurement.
{"formula": "Na2NpF8", "space_group": "I4/mmm", "property": "effective masses", "method": {"name": "r²SCAN without spin–orbit coupling or phonons, as the bare bands' conductivity masses, averaged over each edge's carriers at 300 K", "program": "The DFT code and BoltzTraP2 26.3.1"}, "notes": ["A carrier's mass is the harmonic mean over directions.", "The distance to the next band is the least at one k-point, among the states within 0.1 eV of the edge.", "A density-of-states mass is that of one band with both spins which would hold as many carriers.", "The moments are held in their order, which a real crystal may have lost at 300 K. Another order, even of nearly the same energy, can halve or double a heavy mass.", "Values are capped at 50 mₑ. A heavier mass is only rough, and the interpolation's noise can make it far too light.", "In reality an actinide's 5f bands are much changed by spin–orbit coupling and by correlation, which are left out, so the figures for any edge that is made of them are only a rough guide.", "Coordinates of k are in the reciprocal axes of the conventional cell.", "The remaining notes are on the crystal's structure and ground state.", "A partly filled 5f shell has several states in r²SCAN, and a calculation can end in one that is up to 0.1 eV per atom above the lowest, with another gap and another ranking of the magnetic orders.", "The ground state's moments on neptunium are the spins alone, without the orbital moments that spin–orbit coupling brings. The real moments on neptunium, and their order, may be quite different, or they may vanish.", "r²SCAN puts the filled 5f levels of neptunium too high and the empty ones too low, so the real gap may be much wider than r²SCAN's, as it was by 1.5 to 2 eV in our tests of three dioxides.", "With spin–orbit coupling a gap in r²SCAN is usually too narrow, so it needn't be nearer the real one than the gap without.", "r²SCAN can choose the wrong magnetic order, or give one to a crystal that really has none."], "caution": "Some of these results are doubtful; see the notes after them.", "structure": {"cell": {"a": 5.502, "c": 10.39}, "sites": [["Na", "4d", 0, 0.5, 0.25], ["Np", "2a", 0, 0, 0], ["F", "16m", 0.2209, 0.2209, 0.1183]], "relaxed_in": "r²SCAN", "starting_structure": "a guess, made by putting other elements into another crystal's structure, and relaxing or resizing it with learned potentials"}, "values": {"electron_mass_mₑ": 35, "electron_masses_by_direction_mₑ": {"in the ab plane": 50, "along c": 22}, "electron_density_of_states_mass_mₑ": 25, "effective_density_of_conduction_states_at_300_K_per_cm3": 3.2e+21, "conduction_bottom_at": "zone-boundary point k = (0.5, 0, 0.5)", "distance_to_the_next_conduction_band_of_its_spin_eV": 0.0, "distance_to_the_conduction_bottom_of_the_other_spin_eV": 0.74, "hole_mass_mₑ": 28, "hole_masses_by_direction_mₑ": {"in the ab plane": 19, "along c": "over 50"}, "hole_density_of_states_mass_mₑ": 14, "effective_density_of_valence_states_at_300_K_per_cm3": 1.3e+21, "valence_top_at": "zone-boundary point k = (0.5, 0.5, 0)", "distance_to_the_next_valence_band_of_its_spin_eV": 1.18, "distance_to_the_valence_top_of_the_other_spin_eV": 1.27}, "ground_state": {"method": "r²SCAN", "program": "dft", "energy_above_hull_meV_per_atom": 29, "magnetic_order": "ferromagnetic", "kind_of_order_is_decided_in_this_method": false}, "notes_on_the_results": {"notes": ["The conduction band comes within 0.02 eV of its bottom at the zone-boundary point k = (0.5, 0.5, 0) too.", "Holes, whose edge lies at the zone-boundary point k = (0.5, 0.5, 0): 19.2 mₑ in the ab plane and 230 along c, with a harmonic mean of 27.6. Their density-of-states mass, that of one band with both spins which would hold as many carriers as all their valleys do, is 14.0 mₑ. At the edge's own wavevector, the next band of its spin lies 1.51 eV lower. Among the states within 0.1 eV of the edge, that vertical distance falls to about 1.18 eV. The other spin's edge lies about 1.27 eV lower.", "The gap of these bands, 0.84 eV, is well under HSE06's, 3.22, so their edges may be other states than the real ones, or have other shapes.", "The remaining notes are on the crystal's structure and ground state.", "The magnetic order is undecided, since the lowest states are too close to rank with confidence."], "on_the_method": {"known_error": "We have no test on magnets or on bands as narrow as its electrons' and holes', whose masses depend strongly on the functional, and whose real carriers often hop as small polarons."}}, "run_times": {"this_property": ["r²SCAN single point with band energies, 4 runs (11 atoms, 256 k-points, spin-polarised): from 12 s (bands at 46 k-points) to 25 s (bands at 320 k-points) on 16 vCPUs (Intel Xeon), summing to 71 s.", "r²SCAN single point with band energies (11 atoms, 256 k-points, bands at 2 k-points, spin-polarised): 46 s on 4 vCPUs (Intel Xeon).", "BoltzTraP2, band interpolation and Boltzmann transport (11 atoms, 4 bands, 70 irreducible k-points): 5 s on 4 vCPUs (Intel Xeon).", "Together these used 22 vCPU-minutes."]}}